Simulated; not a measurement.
{"formula": "Zr6GaC4", "space_group": "Cmcm", "property": "surface energy and work function", "of": {"face": "(0 0 1)", "terminations": ["Zr, with C at 0.48 Å beneath it as cut", "ZrGa, with Zr at 1.77 Å beneath it as cut"]}, "method": {"name": "r²SCAN on a slab", "program": "dft", "known_error": "In our r²SCAN tests on four faces of Fe and Ni, work functions were 0.25 to 1.0 eV too low, and Fe's mean surface energy matched measurement; other magnets' are untested."}, "notes": ["The slab was started in the crystal's magnetic order, and no other was tried at the face.", "The surface stress is rough: in our test on one face of a metal, it went from 0.8 to 1.9 N/m with the mesh and the thickness.", "The cut breaks 26.3 Zr–Zr (3.22 to 3.58 Å), 15.8 Zr–Ga (2.81 to 3.29 Å) and 5.3 Zr–C (2.34 Å) bonds per nm², for the two new faces together.", "The slab's two sides differ, so its energy and stress are their means, and any pair of numbers is in the order of the terminations.", "The slab is bare and stoichiometric. A learned potential (PET-OMat) chose its cut and starting positions, from which r²SCAN relaxed it, with its middle held. A reconstruction may have been missed, and no other thickness was tried."], "caution": "The crystal's structure or ground state is in some doubt; see the notes after the results.", "values": {"mean_surface_energy_J_per_m2": 1.87, "work_function_eV": [3.19, 3.88], "mean_tensile_surface_stress_averaged_over_directions_N_per_m": 2.5, "outer_atoms_move_out_from_slab_middle_A": [{"Zr": 0.0}, {"Zr": -0.16, "Ga": 0.03}]}, "structure": {"cell": {"a": 3.387, "b": 11.233, "c": 17.623}, "sites": [["Zr", "4a", 0, 0, 0], ["Zr", "4c", 0, 0.149, 0.25], ["Zr", "8f", 0, 0.2747, 0.578], ["Zr", "8f", 0, 0.4622, 0.1499], ["Ga", "4c", 0, 0.8391, 0.25], ["C", "8f", 0, 0.0892, 0.1226], ["C", "8f", 0, 0.3613, 0.0401]], "relaxed_in": "r²SCAN", "starting_structure": "a calculated one from the Alexandria database", "slab": {"atoms": 22, "thickness_A": 17.6, "surface_cell": {"a": 3.39, "b": 5.87, "gamma": 73.2}}}, "ground_state": {"method": "r²SCAN", "program": "dft", "energy_above_hull_meV_per_atom": 0, "magnetic_order": "ferromagnetic", "kind_of_order_is_decided_in_this_method": false}, "notes_on_the_results": {"notes": ["The remaining notes are on the crystal's structure and ground state.", "The magnetic order is undecided, since no order with opposed spins was tried. DFT often gives a metal weak moments that the real one lacks, so this one's may not be real."]}, "run_times": {"this_property": ["The learned potential PET-OMat, first guess at the structure, which DFT may not use (22 atoms): 7 s on 4 vCPUs (Intel Xeon).", "The learned potential PET-OMat, screening and relaxations of candidate slabs, 4 runs: from 65 s (at most 96 atoms, 1 face) to 4.8 min (at most 96 atoms, 11 faces) on 16 vCPUs (AMD EPYC), summing to 8.8 min.", "r²SCAN relaxation in a fixed cell, 4 runs (spin-polarised, cell with vacuum): from 2.1 min (22 atoms, 121 k-points, 5 steps) to 9.0 min (88 atoms, 12 k-points, 7 steps) on 16 vCPUs (AMD EPYC), summing to 19 min.", "r²SCAN single point, 8 runs (spin-polarised): from 2.3 min (22 atoms, 256 k-points, cell with vacuum) to 17 min (88 atoms, 24 k-points, cell with vacuum) on 16 vCPUs (AMD EPYC), summing to 41 min.", "Together these used 18 vCPU-hours.", "These runs were for 4 cuts of its faces together."]}}